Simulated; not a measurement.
{"formula": "BaSnGeO5", "space_group": "C2/c", "property": "relaxed structure and formation energy", "method": {"name": "r²SCAN", "program": "dft", "known_error": "On oxides and halides in our tests, it missed measured formation enthalpies by 0.07 eV per atom and volumes by 1% on average. Its competing phases and elements may have used any of our builds. Put on one zero, their energies agreed within 0.13 meV per atom in nine of ten, but about one magnetic run in fifty ended in another state."}, "notes": ["A learned potential took the relaxation's first steps, and DFT finished it. No distortion of lower symmetry was looked for, except any that an order of spins or orbitals brings, so the crystal may be unstable against one.", "The values with spin–orbit coupling rest on a further run, with no atom moved. All the others leave it out.", "The hull is built from a list of measured and predicted phases of these elements, in the same method. Most of those were relaxed by a learned potential and then loosely by DFT, which in a few left the potential's cell as it was.", "A label such as O1 counts that element's sites, in the structure's order.", "The formation energy is relative to bcc Ba, grey Sn, diamond Ge and O₂ molecules.", "Our list of phases has no other structure of this formula, so none was compared.", "The gap in r²SCAN is typically 20 to 30% too narrow, by our tests."], "structure": {"cell": {"a": 7.101, "b": 9.57, "c": 7.412, "beta": 113.46}, "sites": [["Ba", "4e", 0, 0.3382, 0.25], ["Sn", "4a", 0, 0, 0], ["Ge", "4e", 0, 0.6918, 0.25], ["O", "4e", 0, 0.0688, 0.25], ["O", "8f", 0.096, 0.2026, 0.6099], ["O", "8f", 0.1896, 0.4205, 0.9142]], "relaxed_in": "r²SCAN", "before_relaxation": {"source": "a calculated one from the Alexandria database", "space_group": "C2/c", "cell": {"a": 7.21, "b": 9.696, "c": 7.51, "beta": 113.56}, "sites": [["Ba", "4e", 0, 0.3387, 0.25], ["Sn", "4a", 0, 0, 0], ["Ge", "4e", 0, 0.6918, 0.25], ["O", "4e", 0, 0.0697, 0.25], ["O", "8f", 0.0961, 0.2034, 0.6094], ["O", "8f", 0.1884, 0.4214, 0.9137]]}}, "values": {"formation_energy_eV_per_atom": -2.246, "energy_above_hull_meV_per_atom": 19, "cohesive_energy_eV_per_atom": 5.17, "band_gap_eV": 3.01, "gap_is_direct": false, "least_direct_gap_eV": 3.11, "density_g_per_cm3": 5.87, "volume_Å3_per_atom": 14.44, "magnetic_order": "none", "formation_energy_with_spin_orbit_eV_per_atom": -2.242, "band_gap_with_spin_orbit_eV": 3.02, "least_direct_gap_with_spin_orbit_eV": 3.12, "dimensions_of_bonding": 3, "is_polar": false, "nearest_neighbours_Å": {"Ge–O": 1.77, "Sn–O": 1.97, "Ba–O": 2.58}, "neighbours": {"Ba": "9 O (7 at 2.58 to 2.80 and 2 at 3.36 Å) [2 more O at 3.82 Å]", "Sn": "6 O (2 at 1.97, 2 at 2.11 and 2 at 2.17 Å) [SnO₆ octahedron, uneven bonds, angles 86 to 94°]", "Ge": "4 O at 1.77 Å [GeO₄ tetrahedron, angles 105 to 113°]", "O1": "2 Sn at 1.97 Å (141° apart) and 1 Ba at 2.58 Å", "O2": "1 Ge at 1.77 Å, 1 Sn at 2.11 Å (Ge–O–Sn 128°) and 2 Ba at 2.66 and 2.80 Å", "O3": "1 Ge at 1.77 Å, 1 Sn at 2.17 Å (Ge–O–Sn 145°) and 2 Ba at 2.71 and 3.36 Å"}, "shortest_distances_of_other_pairs_Å": {"Ba–Ge": 3.38, "Sn–Ge": 3.48, "Ba–Sn": 3.63, "Sn–Sn": 3.71}, "lowest_mixture_of_other_formulas": [{"formula": "BaGeO3", "space_group": "C2/c", "share_of_atoms": 0.625, "formation_energy_eV_per_atom": -2.502, "structure_is_from": "OQMD"}, {"formula": "SnO2", "space_group": "P4_2/mnm", "share_of_atoms": 0.375, "formation_energy_eV_per_atom": -1.869, "structure_is_from": "the Materials Project"}], "energy_above_that_mixture_meV_per_atom": 19}, "notes_on_the_results": {"notes": ["Through its 9 O, Ba shares edges with 4 Ba, 4 Sn and 3 Ge, and corners with 2 Sn and 2 Ge. Through its 6 O, Sn shares edges with 4 Ba, and corners with 2 Ba, 2 Sn (Sn–O–Sn 141°) and 4 Ge. Through its 4 O, Ge shares edges with 3 Ba, and corners with 2 Ba and 4 Sn.", "No moments survive from a start with parallel spins.", "The band gap is indirect, from a point near k = (0.41, 0.07, −0.03) to Γ. The least direct gap lies at Γ. Here k is in the reciprocal axes of the conventional cell."]}, "run_times": {"relaxation_and_ground_state": ["The learned potential PET-MAD, first guess at the structure, which DFT may not use (16 atoms): 14 s on 4 vCPUs (Intel Xeon).", "r²SCAN single point, 2 runs (16 atoms): 9 s (30 k-points) and 17 s (45 k-points, spin-polarised) on 4 vCPUs (AMD EPYC).", "r²SCAN single point (16 atoms, 180 k-points): 12 s on 16 vCPUs (AMD EPYC).", "r²SCAN relaxation (16 atoms, 45 k-points, 5 steps): 8 s on 16 vCPUs (AMD EPYC).", "r²SCAN single point with band energies (16 atoms, 45 k-points, bands at 106 k-points): 12 s on 16 vCPUs (AMD EPYC).", "r²SCAN single point with band energies, 2 runs (16 atoms, 45 k-points): 12 s (bands at 15 k-points) and 13 s (bands at 28 k-points) on 4 vCPUs (AMD EPYC).", "r²SCAN+SOC single point with band energies (16 atoms, 30 k-points, bands at 12 k-points): 15 s on 16 vCPUs (AMD EPYC).", "Together these used 17 vCPU-minutes."]}}